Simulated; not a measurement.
{"formula": "TlAlBr4", "space_group": "P2/c", "property": "Bader charges", "method": {"name": "r²SCAN+rVV10, with Bader's analysis of the density", "program": "our DFT code", "known_error": "In our tests on over 100 crystals, our DFT code's and VASP's mean charges of an element differed by 0.01 e in the median, and by about 0.3 e at most, in perchlorates, where our DFT code's match a calculation with all the electrons."}, "notes": ["A Bader charge is not an oxidation state: in a salt it's usually smaller, and in an alloy it also counts how the atoms share the space.", "Our own script averages the atoms' charges, and gives any maximum of the density on a bond between two like atoms of a non-metal or metalloid to those atoms.", "The values leave out spin–orbit coupling.", "The remaining notes are on the crystal's structure and ground state.", "Without spin–orbit coupling, the gap in r²SCAN+rVV10 of a halide of Tl or Pb is typically about 10% too narrow.", "With spin–orbit coupling a gap in r²SCAN+rVV10 is usually too narrow, so it needn't be nearer the real one than the gap without."], "structure": {"cell": {"a": 8.583, "b": 7.377, "c": 13.104, "beta": 106.31}, "sites": [["Tl", "2e", 0, 0.1061, 0.25], ["Tl", "2f", 0.5, 0.6372, 0.25], ["Al", "4g", 0.2885, 0.2162, 0.0468], ["Br", "4g", 0.1545, 0.4264, 0.123], ["Br", "4g", 0.2019, 0.2554, 0.864], ["Br", "4g", 0.2168, 0.0704, 0.5892], ["Br", "4g", 0.436, 0.2654, 0.3933]], "relaxed_in": "r²SCAN+rVV10", "starting_structure": "a calculated one from the Materials Project"}, "values": {"mean_charges_e": {"Tl": 0.74, "Al": 2.36, "Br": -0.77}, "mean_basin_volumes_Å3": {"Tl": 32.8, "Al": 5.3, "Br": 40.0}}, "ground_state": {"method": "r²SCAN+rVV10", "program": "our DFT code", "energy_above_hull_meV_per_atom": 0, "magnetic_order": "none"}, "run_times": {"this_property": ["Our DFT code, r²SCAN+rVV10 single point with Bader charges (24 atoms, 60 k-points): 20 s on 16 vCPUs (AMD EPYC)."]}}